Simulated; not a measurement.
{"material": "arsenene on SnS₂", "family": "stacked monolayers of unlike semiconductors", "design": {"first": "SnS2", "second": "arsenene"}, "what": "The band offsets of one monolayer on another. The barrier for an electron is the second sheet's conduction edge less the first's, and for a hole the first's valence edge less the second's. Where a sheet's two faces are of different elements, the one named last faces the other sheet. A polar sheet's free structure may be given either way up. No sheet's stability was tested. Structures are Cartesian, in Å.", "method": "Each free sheet is relaxed in r²SCAN+rVV10 within its structure type, after a rough relaxation in PBEsol. Its band edges against the vacuum are HSE06's, with r²SCAN's shift by spin–orbit coupling. A slightly strained common cell, relaxed in r²SCAN+rVV10, adds the dipole that joining makes. It stands for a twisted or incommensurate stack, on which the spacing and binding depend. The sheets' mixing of states and screening of each other are left out, as are excitons, and an alloy is one ordered cell. All is in VASP, without spin polarisation.", "check_against_measurements": {"summary": "No barrier for electrons was scored against a measurement in this family. Five between dichalcogenides of Mo, W or Pt were missed by 0.07 eV on average (Baranowski 2017, Li 2021, Catanzaro 2023, Zhao 2024, Zhang 2025). The one that was found for another sheet, from MoS₂ into BN, is converted from two measurements for holes that disagree (Xing 2020, Huberich 2026), and the calculation is 1.3 eV under their mean. The barrier for holes failed its check, mostly through doubtful measurements that it missed by up to 2.8 eV, as from WSe₂ into SnS₂ (Zribi 2019). It was 0.4 to 0.5 eV too small into BN from three dichalcogenides (Ulstrup 2019, Sushko 2020, Magorrian 2022), and 0.4 too large from MoSe₂ into PbI₂ (Xiao 2020). From WS₂ into GaS it is 0.97 eV, against 0.58 for stoichiometric GaS and 0.92 for a sulphur-poor film (Lu 2021). The least change below is a guess from those misses. No binding energy was checked.", "properties": {"barrier for electrons": {"bar": "unchecked", "least_change_taken_as_resolved": "0.6 eV"}}, "failed": {"barrier for holes": "an error in a change of 1.12 eV, against a bar of 0.35 and 1.07 for predicting no change, mostly through three doubtful measurements among nine"}}, "first": {"name": "SnS2", "formula": "SnS2", "structure_type": "octahedra, like CdI₂", "edges_against_the_facing_vacuum_eV": {"r2SCAN": {"valence": -7.094, "conduction": -5.125}, "HSE06": {"valence": -7.396, "conduction": -4.936}, "HSE06_with_spin_orbit_shift": {"valence": -7.391, "conduction": -4.934}}, "edges_in_this_cell's_zone": ["0.28 Å⁻¹ from Γ", "M"], "gap_eV": 2.457, "least_direct_gap_eV": 2.74, "vacuum_rise_from_far_to_facing_side_eV": 0.0, "before_relaxing": {"symbols": ["S", "Sn", "S"], "cell": [[3.4892, 0.0, 0.0], [-1.7446, 3.021736, 0.0], [0.0, 0.0, 16.753491]], "positions": [[-0.0, 2.014491, 7.0], [0.0, 0.0, 8.376745], [1.7446, 1.007245, 9.753491]]}, "relaxed": {"symbols": ["S", "Sn", "S"], "cell": [[3.656027, 0.0, 0.0], [-1.828014, 3.166213, 0.0], [0.0, 0.0, 16.933342]], "positions": [[-0.0, 2.110808, 7.0], [-0.0, 0.0, 8.466671], [1.828014, 1.055404, 9.933342]]}}, "second": {"name": "arsenene", "formula": "As", "structure_type": "a buckled honeycomb", "edges_against_the_facing_vacuum_eV": {"r2SCAN": {"valence": -5.662, "conduction": -3.724}, "HSE06": {"valence": -5.839, "conduction": -3.596}, "HSE06_with_spin_orbit_shift": {"valence": -5.713, "conduction": -3.596}}, "edges_in_this_cell's_zone": ["Γ", "0.68 Å⁻¹ from Γ"], "gap_eV": 2.117, "least_direct_gap_eV": 2.726, "vacuum_rise_from_far_to_facing_side_eV": 0.0, "before_relaxing": {"symbols": ["As", "As"], "cell": [[3.5224, 0.0, 0.0], [-1.7612, 3.050488, 0.0], [0.0, 0.0, 15.236379]], "positions": [[0.0, 0.0, 7.0], [0.0, 2.033659, 8.236379]]}, "relaxed": {"symbols": ["As", "As"], "cell": [[3.564019, 0.0, 0.0], [-1.78201, 3.086531, 0.0], [0.0, 0.0, 15.377451]], "positions": [[0.0, 0.0, 7.0], [0.0, 2.057687, 8.377451]]}}, "alignment": "type II, with electrons in SnS₂ and holes in arsenene, 0.75 eV apart", "barriers_from_first_into_second_eV": {"electron": 1.366, "hole": -1.707}, "stack": {"principal_strains": [[-0.0125, -0.0125], [0.013, 0.013]], "spacing_A": 3.556, "rigid_binding_meV_per_A2": 11.78, "rise_of_second_sheet_by_the_dipole_eV": 0.029, "before_relaxing": {"symbols": ["S", "Sn", "S", "S", "Sn", "S", "S", "Sn", "S", "S", "Sn", "S", "S", "Sn", "S", "S", "Sn", "S", "S", "Sn", "S", "As", "As", "As", "As", "As", "As", "As", "As", "As", "As", "As", "As", "As", "As"], "cell": [[9.551999, 0.0, 0.0], [4.776001, 8.272274, 0.0], [0.0, 0.0, 21.703793]], "positions": [[9.552, 5.51485, 7.0], [10.916571, 7.090521, 8.466671], [8.869714, 7.484439, 9.933342], [8.869713, 1.96959, 7.0], [10.234285, 3.54526, 8.466671], [8.187428, 3.939179, 9.933342], [6.140571, 4.333097, 7.0], [7.505143, 5.908767, 8.466671], [5.458286, 6.302686, 9.933342], [5.458285, 0.787836, 7.0], [6.822857, 2.363507, 8.466671], [4.775999, 2.757425, 9.933342], [2.729143, 3.151343, 7.0], [4.093715, 4.727014, 8.466671], [11.598856, 5.120932, 9.933342], [6.822858, 7.878357, 7.0], [3.411428, 1.181753, 8.466671], [1.364571, 1.575672, 9.933342], [12.963428, 6.696604, 7.0], [0.0, 0.0, 8.466671], [7.505142, 0.393919, 9.933342], [11.908856, 6.078767, 14.703793], [9.862, 5.68485, 13.326342], [9.179714, 3.71526, 14.703793], [7.132857, 3.321343, 13.326342], [6.450571, 1.351753, 14.703793], [4.403714, 0.957836, 13.326342], [8.497429, 7.260521, 14.703793], [6.450572, 6.866604, 13.326342], [5.768286, 4.897014, 14.703793], [3.721429, 4.503097, 13.326342], [3.039143, 2.533507, 14.703793], [10.544285, 2.13959, 13.326342], [0.31, 0.17, 14.703793], [12.591143, 8.048357, 13.326342]]}, "relaxed": {"symbols": ["S", "Sn", "S", "S", "Sn", "S", "S", "Sn", "S", "S", "Sn", "S", "S", "Sn", "S", "S", "Sn", "S", "S", "Sn", "S", "As", "As", "As", "As", "As", "As", "As", "As", "As", "As", "As", "As", "As", "As"], "cell": [[9.551999, 0.0, 0.0], [4.776001, 8.272274, 0.0], [0.0, 0.0, 21.891245]], "positions": [[9.552484, 5.515685, 7.000944], [10.915664, 7.08994, 8.482257], [8.867141, 7.484364, 9.970065], [8.870376, 1.970623, 7.000015], [10.233833, 3.546439, 8.481804], [8.191747, 3.938467, 9.966606], [6.142437, 4.334157, 7.002166], [7.506077, 5.909103, 8.482688], [5.453595, 6.30077, 9.965565], [5.457561, 0.785985, 7.000985], [6.822498, 2.363417, 8.482096], [4.77636, 2.758038, 9.969152], [2.727503, 3.151802, 7.002089], [4.093493, 4.726907, 8.484118], [11.600689, 5.122395, 9.969152], [6.823538, 7.876374, 7.0], [3.412067, 1.181194, 8.482654], [1.366725, 1.57046, 9.961279], [12.962145, 6.697214, 7.000797], [0.000458, -0.000186, 8.478064], [7.503953, 0.399273, 9.961796], [11.908182, 6.075837, 14.889552], [9.861254, 5.685159, 13.518802], [9.176852, 3.717871, 14.889892], [7.130357, 3.319865, 13.521935], [6.449654, 1.35039, 14.88906], [4.403336, 0.956447, 13.519598], [8.499523, 7.26098, 14.888944], [6.455131, 6.869029, 13.52315], [5.768145, 4.897413, 14.887761], [3.722226, 4.504249, 13.519388], [3.040386, 2.534756, 14.887323], [10.541464, 2.143048, 13.527444], [0.311036, 0.169732, 14.891245], [12.592101, 8.044055, 13.527306]]}}, "run_times": ["r²SCAN+rVV10 relaxation of a free sheet in VASP, on 9×9 k-points, 2 runs (2 to 3 atoms): 162 to 256 s each on 16 vCPUs (AMD EPYC).", "r²SCAN and HSE06 bands of a free sheet in VASP, on 18×18 k-points, 2 runs (2 to 3 atoms): 73 to 174 s each on 16 vCPUs (AMD EPYC, Intel Xeon).", "r²SCAN bands of a free sheet with spin–orbit coupling in VASP, on 36×36 k-points, 2 runs (2 to 3 atoms): 79 to 240 s each on 16 vCPUs (AMD EPYC, Intel Xeon).", "r²SCAN+rVV10 search for the stack's spacing in VASP, on 3×3 k-points (35 atoms): 2,536 s on 16 vCPUs (Intel Xeon).", "r²SCAN+rVV10 relaxation of the stack in VASP, on 3×3 k-points (35 atoms): 1,141 s on 16 vCPUs (Intel Xeon).", "r²SCAN+rVV10 energy and dipole of the stack in VASP, on 3×3 k-points (35 atoms): 278 s on 16 vCPUs (AMD EPYC).", "r²SCAN+rVV10 energy and dipole of the stack's lower sheet in VASP, on 3×3 k-points (21 atoms): 217 s on 16 vCPUs (AMD EPYC).", "r²SCAN+rVV10 energy and dipole of the stack's upper sheet in VASP, on 3×3 k-points (14 atoms): 137 s on 16 vCPUs (AMD EPYC)."]}